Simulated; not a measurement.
{"formula": "Ca2Ge7O16", "space_group": "P-4b2", "property": "barrier to an ion's migration", "of": {"ion": "Ca", "charge": 2, "mechanism": "vacancy", "path": "the easiest"}, "method": {"name": "HSE06 in a supercell, on paths from nudged elastic bands in the learned potential PET-MAD", "program": "The DFT code, with UPET 0.3.1 and ASE 3.30 for the paths", "known_error": "In our tests on 21 barriers of charged defects in insulators, nearly all of them vacancies, HSE06 missed the measured one by 0.16 eV on average and was too low in 17, where r²SCAN missed by 0.13 eV."}, "notes": ["The barrier is the least energy, above the lowest form of one isolated vacancy, at which the hops that were found join into an endless path. The energy to make the vacancy, its binding to other defects, and zero-point motion are left out.", "The supercell has 100 atoms and repeats every 9.3 Å, with the crystal's lattice held. The vacancy is made by removing Ca²⁺, against a uniform background charge, so no polaron goes with it. The lattice is r²SCAN's, and HSE06's own could give another barrier. The potential has no notion of charge, so its own energies may be those of another charge.", "The potential's own figures and the size corrections come from structures that the learned potential PET-MAD relaxed and DFT didn't. The potential was trained on r²SCAN, and has no notion of charge.", "Each energy has its own size correction, for the strain between the defect and its periodic copies, which the potential finds in a cell of 200 atoms. By a sum over point charges, the charge's interaction with its copies makes the barrier too high by about 2.4 eV divided by the static permittivity, which wasn't calculated.", "HSE06 samples the supercell's whole zone with one special k-point.", "The search follows a limited number of forms and hops, and can miss a lower path.", "Fixed settings of the search for hops, unless a run says otherwise: BFGS relaxes the defect's forms to 0.015 eV/Å or for 150 steps, whichever comes first. Each hop is first relaxed halfway along, in up to 5 of the roomiest ways past the atoms in between. Only hops that may bear on a barrier, and a few more, get a band, by one of those ways. Another way gets one only if its middle lies below that band's top, so a lower way can be missed. A band starts with 5 to 9 images between its ends, and has springs of 1 eV/Å² and the improved tangent. FIRE moves it to 0.3 eV/Å or for 25 steps, and then, with its top image climbing and looser limits for the others, to 0.04 eV/Å or for 80 steps. A band that passes a resting place is split there. A top image that hasn't settled is then moved on its own, by BFGS. A hop is given up if its ends relax to other places, if over 0.12 eV/Å is left on its top image, or if an atom jumps over 2.2 Å between images. In a larger cell BFGS relaxes each form and saddle to 0.01 eV/Å or for 110 steps, with a saddle kept from moving along its band. Any band still running 120 minutes into the search is stopped, and so is any relaxation at 180 minutes.", "Fixed settings of DFT's correction of a hop: it takes up to 10 quasi-Newton steps, which start from the potential's force constants and move no atom over 0.2 Å. They end once the next is predicted to change the energy by under 0.02 eV, or 0.06 after the last that is allowed, and that change is added. A saddle whose first forces reach 0.15 eV/Å (rms) is also tested by a step off it, if any step is left. HSE06 takes its own such steps after the semilocal functional's, from that one's geometry and force constants wherever it has settled the cell.", "The remaining notes are on the crystal's structure and ground state.", "The gap in r²SCAN is typically 20 to 30% too narrow, by our tests."], "values": {"barrier_eV": 1.33, "path_crosses_the_crystal": "along c", "hops_calculated_in_DFT": [{"between": "two Ca sites", "length_Å": 4.65, "direction": "along c", "saddle_above_the_lowest_form_eV": 1.33}], "neighbours_of_the_moving_ion": {"at_the_limiting_saddle": "4 O at 2.16 to 2.49 Å, 3 more O at 2.81 to 2.95 Å and 6 Ge at 3.03 to 3.47 Å", "nearest_other_atom_there": "O at 3.13 Å", "nearest_O_there_had_they_not_moved": "1.99 to 2.46 Å", "nearest_O_when_it_is_on_its_lattice_site": "6 at 2.29 to 2.51 Å"}, "size_correction_in_the_barrier_eV": -0.11, "by_the_learned_potential_alone": {"barrier_eV": 1.31, "energies_along_the_limiting_hop_without_size_correction_eV": [0.01, 0.27, 1.0, 1.4, 1.2, 1.07, 1.22, 1.42, 1.0, 0.25, 0.01], "limiting_hop_bows_by_Å": 0.1}}, "structure": {"cell": {"a": 11.372, "c": 4.651}, "sites": [["Ca", "4g", 0.1648, 0.6648, 0], ["Ge", "2d", 0, 0.5, 0.5], ["Ge", "4g", 0.3664, 0.8664, 0], ["Ge", "8i", 0.0666, 0.1875, 0.4904], ["O", "8i", 0.001, 0.3833, 0.2519], ["O", "8i", 0.0279, 0.2806, 0.7759], ["O", "8i", 0.0678, 0.8598, 0.3387], ["O", "8i", 0.1698, 0.2343, 0.2311]], "relaxed_in": "r²SCAN", "starting_structure": "a measured one from the Crystallography Open Database"}, "ground_state": {"method": "r²SCAN", "program": "dft", "energy_above_hull_meV_per_atom": 2, "magnetic_order": "none"}, "notes_on_the_results": {"notes": ["In the potential, and before any correction for the cell's size, the limiting hop has a resting place on the way, 0.35 eV below the saddle.", "For comparison, r²SCAN by the DFT code puts the limiting saddle 1.33 eV above the same form of the vacancy, with the same correction for the cell's size, where HSE06 has 1.33.", "On the vacancy as r²SCAN had relaxed it, HSE06 found forces of 0.11 eV/Å (rms), and took 1 step, which moved atoms by up to 0.02 Å. On the saddle as r²SCAN had relaxed it, HSE06 found forces of 0.11 eV/Å (rms), and took 1 step, which moved atoms by up to 0.04 Å.", "Of 3 candidate hops, the potential has a finished band for 2. With no correction for the cell's size, it has the limiting hop's top at 1.42 eV. The lowest hop that this calculation left to the potential is one of 6.01 Å in the ab plane, with its top at 2.65 eV by a path that bows 2.4 Å.", "HSE06's barrier was sought only for the easiest path. In the semilocal functional, the easiest path takes 1.33 eV, and joining hops into one network in all three directions takes 2.46 eV, by a calculation that rests partly on structures which only the potential relaxed. As the potential relaxes it, the path of the 2.46 eV hop bows 2.4 Å, so there may be other ways between its ends, which weren't followed.", "In the supercell the potential has 1.42 eV for the saddle that limits its own easiest path, and on the same structures, with no atom moved, a second potential, PET-OMat, has 1.43 eV."]}, "run_times": {"this_property": ["HSE06 single point, 5 runs: from 21 s (50 atoms, 3 k-points) to 82 s (99 atoms, 1 k-point, charged cell) on 16 vCPUs (AMD EPYC), summing to 5.0 min.", "r²SCAN single point, 5 runs: from 20 s (50 atoms, 3 k-points) to 45 s (99 atoms, 1 k-point, charged cell) on 4 vCPUs (AMD EPYC), summing to 2.6 min.", "The learned potential PET-MAD, relaxations and nudged elastic bands for a vacancy's hops, then single points of the smaller cell in PET-OMat (99 atoms, at least 2 paths, minima and saddles relaxed again with 199 atoms): 8.0 min on 16 vCPUs (Intel Xeon).", "The learned potential PET-MAD, finite-difference Hessian to precondition DFT's steps, 2 runs (99 atoms): 2.6 to 2.7 min each on 4 vCPUs (AMD EPYC).", "Together these used 4.0 vCPU-hours."]}}